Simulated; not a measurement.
{"formula": "PuI2Cl6", "space_group": "C2/c", "property": "magnetic ground state among collinear orders", "method": {"name": "r²SCAN+rVV10", "program": "dft", "known_error": "On compounds of Ce, Yb and the actinides in our tests, it told rightly whether a magnet has a net moment or is an antiferromagnet in 29 of 41, and gave moments to 30 of 43 that have no magnetic order."}, "notes": ["The moments are spins alone, and a site's is that within a sphere whose radius is about 0.4 of its atom's shortest bond.", "A label such as Cl1 counts that element's sites, in the structure's order.", "The values with spin–orbit coupling rest on a further run, with no atom moved and the spins started along c. All the others leave it out. A small change in an actinide's spin doesn't show that the coupling matters little.", "A partly filled 5f shell has several states in r²SCAN, and a calculation can end in one that is up to 0.1 eV per atom above the lowest, with another gap and another ranking of the magnetic orders.", "The moments on plutonium are the spins alone, without the orbital moment, which opposes the spin and is usually as large or larger. The real moments on plutonium, and their order, may be quite different, or they may vanish.", "r²SCAN puts the filled 5f levels of plutonium too high and the empty ones too low, so the real gap may be much wider than r²SCAN's, as it was by 1.5 to 2 eV in our tests of three dioxides."], "caution": "Some of these results are doubtful; see the notes after them.", "structure": {"cell": {"a": 14.333, "b": 12.103, "c": 7.688, "beta": 113.37}, "sites": [["Pu", "4e", 0, 0.0776, 0.25], ["I", "8f", 0.1386, 0.4981, 0.4836], ["Cl", "8f", 0.1019, 0.0737, 0.63], ["Cl", "8f", 0.1185, 0.2195, 0.223], ["Cl", "8f", 0.1367, 0.3606, 0.7355]], "relaxed_in": "r²SCAN+rVV10", "starting_structure": "a calculated one from the Alexandria database"}, "values": {"magnetic_order": "ferromagnetic", "kind_of_order_is_decided_in_this_method": false, "net_moment_μB_per_formula_unit": 4.01, "magnetisation_T": 0.15, "site_moments_μB": {"Pu": 3.87, "Cl1": -0.04, "Cl2": -0.05}, "with_spin_orbit": {"sizes_of_spin_moments_μB": {"Pu": 3.68}, "net_spin_moment_μB_per_formula_unit": 3.88}, "without_it_on_the_same_k_points": {"sizes_of_spin_moments_μB": {"Pu": 3.87}, "net_spin_moment_μB_per_formula_unit": 4.01}, "list_of_orders": [{"order": "parallel spins", "energy_meV_per_magnetic_atom": 0}, {"order": "spins opposed in none of the Pu–Pu pairs at 4.28 Å and half at 7.85 Å", "energy_meV_per_magnetic_atom": 0.1}, {"order": "spins opposed in none of the Pu–Pu pairs at 4.28 Å and all at 7.85 Å", "energy_meV_per_magnetic_atom": 0.1}, {"order": "spins opposed in half of the Pu–Pu pairs at 4.28 Å and none at 7.85 Å", "energy_meV_per_magnetic_atom": 2.4}, {"order": "spins opposed in all of the Pu–Pu pairs at 4.28 Å and all at 7.85 Å", "energy_meV_per_magnetic_atom": 4.8}]}, "ground_state": {"method": "r²SCAN+rVV10", "program": "dft", "energy_above_hull_meV_per_atom": 82}, "notes_on_the_results": {"notes": ["By their coarse meshes of k-points, the list's energies can be several meV off.", "The crystal's relaxation moved far from the starting structure.", "The magnetic order is undecided, since the lowest states are too close to rank with confidence. One of them has opposed spins and no net moment, and the values are for another.", "This is the lowest state found from 13 collinear starts. The list's distances and energies, per Pu, are from rougher runs with fewer k-points, on the structure relaxed from parallel spins. With the full k-points, and relaxed only where that promised a gain, the best other state lies within 0.1 meV per Pu of it. The list leaves out further states, from +2.4 up."]}}